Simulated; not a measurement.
{"formula": "Co2V2O5(SeO3)2", "space_group": "P2_1/m", "property": "band gap and magnetic moments under pressure", "method": {"name": "r²SCAN+U (U = 2.3 eV on Co and 1 eV on V), from cells of slightly less and more volume with the shape and atoms relaxed, at 0 K", "program": "dft", "known_error": "In our tests of r²SCAN on nine mostly stiff crystals without moments, the gap's dE/d ln V was on average 1.0 eV from the measured one and its dE/dP 7 meV per GPa, though a soft crystal's error per GPa can be many times that, and those tests say nothing of a magnet's slopes."}, "notes": ["The remaining notes are on the crystal's structure and ground state.", "In our tests on oxides, the gap in r²SCAN with a U missed measured ones by 0.5 eV on average, and was about as often too wide as too narrow.", "r²SCAN+U can choose the wrong magnetic order, or give one to a crystal that really has none."], "structure": {"cell": {"a": 4.795, "b": 8.866, "c": 10.635, "beta": 101.12}, "sites": [["Co", "4f", 0.042, 0.07, 0.3663], ["V", "4f", 0.4642, 0.5617, 0.1495], ["Se", "2e", 0.6112, 0.25, 0.5499], ["Se", "2e", 0.8607, 0.25, 0.1016], ["O", "2e", 0.3121, 0.25, 0.4328], ["O", "2e", 0.682, 0.25, 0.8511], ["O", "2e", 0.8296, 0.25, 0.2553], ["O", "4f", 0.2121, 0.5973, 0.496], ["O", "4f", 0.2335, 0.041, 0.2082], ["O", "4f", 0.2495, 0.0764, 0.7395], ["O", "4f", 0.3741, 0.6002, 0.9525]], "relaxed_in": "r²SCAN+U (U = 2.3 eV on Co and 1 eV on V)", "starting_structure": "a measured one from the Crystallography Open Database"}, "values": {"gap_slope_with_pressure_meV_per_GPa": -51.9, "gap_slope_with_log_volume_eV": 3.1, "least_direct_gap_slope_with_log_volume_eV": 3.16, "log_moment_slope_with_log_volume": 0.0, "hydrostatic_bulk_modulus_GPa": 59.8}, "ground_state": {"method": "r²SCAN+U", "program": "dft", "energy_above_hull_meV_per_atom": 0, "band_gap_eV": 1.99, "magnetic_order": "antiferromagnetic"}, "notes_on_the_results": {"notes": ["With 2% less and more volume (steps of 0.02 in ln V), and the shape and atoms relaxed, in the same magnetic order, the pressure changes by +1.25 and −1.14 GPa, which is a bulk modulus of 59.8 GPa. Each 1% of volume changes a by 0.57%, b by 0.27% and c by 0.20%, and the angles too.", "The r²SCAN+U gap changes by −63 meV when squeezed and by +61 meV when stretched, so dE/d ln V is 3.10 eV and dE/dP is −51.9 meV per GPa.", "The least direct gap changes by −64 meV when squeezed and by +62 meV when stretched, so its dE/d ln V is 3.16 eV and its dE/dP is −52.8 meV per GPa.", "The integral of the spin density's size, which is 0.35 μB per atom, changes by 0.00% when squeezed and by 0.00% when stretched, so d ln m/d ln V is 0.00."]}, "run_times": {"this_property": ["r²SCAN+U relaxation in a fixed cell, 7 runs (68 atoms, 54 k-points, spin-polarised): from 96 s (3 steps) to 5.4 min (7 steps) on 16 vCPUs, summing to 22 min.", "r²SCAN+U single point with band energies, 3 runs (68 atoms, 54 k-points, bands at 38 k-points, spin-polarised): 98 s to 2.2 min each on 16 vCPUs (AMD EPYC), summing to 5.7 min.", "Together these used 7.4 vCPU-hours."]}}